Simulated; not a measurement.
{"formula": "Ti2Ge", "space_group": "P4/nmm", "property": "magnetic moments under pressure", "method": {"name": "r²SCAN, from cells of slightly less and more volume with the shape and atoms relaxed, at 0 K", "program": "dft", "known_error": "In our tests of r²SCAN on three strongly magnetic metals, the net moment's fall with pressure was within 12% of the measured one in two of them, but three times too small in YFe₂, and in 29 crystals whose d ln m/d ln V was 1 or more, another meta-GGA found no magnetic order in half, and typically differed by a factor of two in the rest."}, "notes": ["The remaining notes are on the crystal's structure and ground state.", "r²SCAN can give a metal moments that are too large, or that the real one lacks, and can choose the wrong order."], "caution": "The crystal's structure or ground state is in some doubt; see the notes after the results.", "structure": {"origin_choice": 2, "cell": {"a": 3.708, "c": 7.133}, "sites": [["Ti", "2a", 0.75, 0.25, 0], ["Ti", "2c", 0.25, 0.25, 0.3576], ["Ge", "2c", 0.25, 0.25, 0.7252]], "relaxed_in": "r²SCAN", "starting_structure": "a calculated one from the Alexandria database"}, "values": {"log_moment_slope_with_log_volume": 2.01, "hydrostatic_bulk_modulus_GPa": 129}, "ground_state": {"method": "r²SCAN", "program": "dft", "energy_above_hull_meV_per_atom": 25, "magnetic_order": "antiferromagnetic"}, "notes_on_the_results": {"notes": ["With 2% less and more volume (steps of 0.02 in ln V), and the shape and atoms relaxed, in the same magnetic order, the pressure changes by +2.68 and −2.48 GPa, which is a bulk modulus of 129 GPa. Each 1% of volume changes a by 0.38% and c by 0.24%.", "The integral of the spin density's size, which is 0.32 μB per atom, changes by −3.97% when squeezed and by +4.08% when stretched, so d ln m/d ln V is 2.01.", "The remaining notes are on the crystal's structure and ground state.", "The crystal lies 25 meV per atom above another structure of this formula, one from Alexandria in space group P-62m.", "In its magnetic order, a distortion strains the crystal by up to 0.5% and shifts atoms by up to 0.01 Å, which is averaged out in the structure that is given."]}, "run_times": {"this_property": ["r²SCAN relaxation in a fixed cell, 6 runs (24 atoms, 240 k-points, spin-polarised): from 1.8 min (3 steps) to 3.1 min (4 steps) on 16 vCPUs (AMD EPYC), summing to 15 min."]}}